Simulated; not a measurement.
{"formula": "ZrTi2Ni4As4", "space_group": "Pm", "property": "band gap", "method": {"name": "HSE06, without phonons or spin–orbit coupling", "program": "dft", "known_error": "In our tests HSE06 closed several narrow gaps, of up to 0.3 eV, and an optical one of 0.75 eV. A zero can also be false where the real crystal has a lower symmetry."}, "structure": {"cell": {"a": 6.33, "b": 3.722, "c": 7.055, "beta": 89.98}, "sites": [["Zr", "1a", 0, 0, 0], ["Ti", "1a", 0.4918, 0, 0.1438], ["Ti", "1b", 0.5422, 0.5, 0.5128], ["Ni", "1a", 0.406, 0, 0.7644], ["Ni", "1a", 0.8845, 0, 0.3797], ["Ni", "1b", 0.1712, 0.5, 0.2693], ["Ni", "1b", 0.6604, 0.5, 0.8834], ["As", "1a", 0.2581, 0, 0.4558], ["As", "1a", 0.7767, 0, 0.691], ["As", "1b", 0.2913, 0.5, 0.9369], ["As", "1b", 0.7759, 0.5, 0.2067]], "relaxed_in": "r²SCAN", "starting_structure": "a calculated one from the Open Quantum Materials Database"}, "values": {"band_gap_eV": 0.0}, "ground_state": {"method": "r²SCAN", "program": "dft", "energy_above_hull_meV_per_atom": 29, "band_gap_eV": 0.0, "magnetic_order": "none"}, "run_times": {"this_property": ["HSE06 single point with band energies (11 atoms, 105 k-points, bands at 13 k-points): 51 s on 16 vCPUs (AMD EPYC)."]}}